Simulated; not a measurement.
{"formula": "Na3Ca2YbBiSb2", "space_group": "Amm2", "property": "spin–orbit splittings at the band edges", "method": {"name": "r²SCAN with spin–orbit coupling", "program": "dft", "known_error": "In our tests on 11 semiconductors with no atom heavier than tellurium, r²SCAN's split-off energies were typically 5% under the measured ones (in Carrier and Wei, arXiv:cond-mat/0403409), while its gaps are usually too narrow, and its spin splittings have had only one test against measurement (Sakano et al., arXiv:1205.3005)."}, "notes": ["The bands, and so the gap, were made self-consistent with spin–orbit coupling, with no atom moved.", "The remaining notes are on the crystal's structure and ground state.", "r²SCAN binds trivalent Yb too weakly, by about 0.6 eV for each Yb atom beyond its usual error, and divalent YbCl₂ by 0.4, in our tests against measurement.", "r²SCAN puts ytterbium's filled 4f states too high, so the real gap may be much wider than r²SCAN's.", "With spin–orbit coupling a gap in r²SCAN+rVV10 is usually too narrow, so it needn't be nearer the real one than the gap without."], "values": {"r²SCAN_gap_without_the_coupling_eV": 0.13, "r²SCAN_gap_with_the_coupling_eV": 0.0}, "structure": {"cell": {"a": 4.686, "b": 13.768, "c": 7.995}, "sites": [["Na", "2a", 0, 0, 0], ["Na", "4d", 0, 0.1237, 0.3665], ["Ca", "4e", 0.5, 0.2104, 0.0331], ["Yb", "2b", 0.5, 0, 0.6614], ["Bi", "2b", 0.5, 0, 0.2476], ["Sb", "4d", 0, 0.1648, 0.7429]], "relaxed_in": "r²SCAN+rVV10", "starting_structure": "a calculated one from the Open Quantum Materials Database"}, "ground_state": {"method": "r²SCAN+rVV10", "program": "dft", "energy_above_hull_meV_per_atom": 28, "magnetic_order": "none"}, "notes_on_the_results": {"notes": ["With the coupling any gap is under 0.05 eV in this functional, so there are no band edges to tell of.", "The remaining notes are on the crystal's structure and ground state.", "Spin–orbit coupling takes the ground state's density of states at the Fermi level from 0.00 to 4.17 per eV per atom."]}, "run_times": {"this_property": ["r²SCAN single point, 2 runs (9 atoms): 19 s (45 k-points) and 29 s (144 k-points) on 4 vCPUs (Intel Xeon).", "r²SCAN single point with band energies (9 atoms, 96 k-points, bands at 102 k-points): 21 s on 16 vCPUs (Intel Xeon).", "r²SCAN single point with band energies (9 atoms, 96 k-points, bands at 16 k-points): 30 s on 4 vCPUs (Intel Xeon).", "r²SCAN+SOC single point with band energies (9 atoms, 60 k-points, with a search for the band edges over many further k-points): 60 s on 16 vCPUs (Intel Xeon).", "Together these used 27 vCPU-minutes."]}}